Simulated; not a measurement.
{"formula": "KTlCu2Cl4", "space_group": "I222", "property": "effective masses", "method": {"name": "r²SCAN+rVV10 without spin–orbit coupling or phonons, as the bare bands' conductivity masses, averaged over each edge's carriers at 300 K", "program": "The DFT code and BoltzTraP2 26.3.1", "known_error": "Without spin–orbit coupling, masses in compounds of Tl, Pb, Bi, Po or At can be far off, and in our tests on two lead chalcogenides were about four times the measured ones or more."}, "notes": ["A carrier's mass is the harmonic mean over directions.", "The distance to the next band is the least at one k-point, among the states within 0.1 eV of the edge.", "Spin–orbit coupling on its heavy atoms can change the masses markedly.", "Coordinates of k are in the reciprocal axes of the conventional cell.", "The remaining notes are on the crystal's structure and ground state.", "r²SCAN binds monovalent Cu in halides too weakly against divalent Cu and the metal, by 0.3 to 0.5 eV for each Cu atom in our tests against measurement. So it makes the real CuCl, CuBr and CuI unstable, and halides with less Cu too stable.", "r²SCAN+rVV10 puts Cu's and Ag's filled d levels too high, so such a compound's gap is typically 1 to 2 eV too narrow, and can close.", "With spin–orbit coupling a gap in r²SCAN+rVV10 is usually too narrow, so it needn't be nearer the real one than the gap without."], "caution": "Some of these results are doubtful; see the notes after them.", "values": {"electron_mass_mₑ": 2.6, "electron_masses_by_direction_mₑ": {"along c": 2.1, "along b": 2.8, "along a": 3.2}, "electron_density_of_states_mass_mₑ": 3.7, "effective_density_of_conduction_states_at_300_K_per_cm3": 1.8e+20, "conduction_bottom_at": "Γ", "distance_to_the_next_conduction_band_eV": 1.05, "hole_mass_mₑ": 1.7, "hole_masses_by_direction_mₑ": {"along a": 1.4, "along b": 1.5, "along c": 2.4}, "hole_density_of_states_mass_mₑ": 1.7, "effective_density_of_valence_states_at_300_K_per_cm3": 5.4e+19, "valence_top_at": "zone-boundary point k = (0, 0, 1)", "distance_to_the_next_valence_band_eV": 0.46}, "structure": {"cell": {"a": 7.388, "b": 7.381, "c": 7.439}, "sites": [["K", "2a", 0, 0, 0], ["Tl", "2c", 0, 0, 0.5], ["Cu", "4j", 0, 0.5, 0.3171], ["Cl", "8k", 0.204, 0.3021, 0.7252]], "relaxed_in": "r²SCAN+rVV10", "starting_structure": "a calculated one from the Alexandria database"}, "ground_state": {"method": "r²SCAN+rVV10", "program": "dft", "energy_above_hull_meV_per_atom": 37, "magnetic_order": "none"}, "notes_on_the_results": {"notes": ["With spin–orbit coupling the conduction bottom is at a point near k = (0.02, 0, 0.86), so the electrons' masses may differ from these."]}, "run_times": {"this_property": ["r²SCAN+rVV10 single point with band energies (8 atoms, 45 k-points, bands at 51 k-points): 25 s on 4 vCPUs (Intel Xeon).", "r²SCAN+rVV10 single point with band energies, 4 runs (8 atoms, 45 k-points): from 11 s (bands at 320 k-points) to 20 s (bands at 245 k-points) on 16 vCPUs, summing to 60 s.", "BoltzTraP2, band interpolation and Boltzmann transport (8 atoms, 3 bands, 446 irreducible k-points): 5 s on 4 vCPUs (AMD EPYC).", "Together these used 18 vCPU-minutes."]}}